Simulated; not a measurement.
{"material": "amorphous SiO₂/largely crystalline HfO₂ with an oxide layer of In, at 10.9×10¹⁴ cations/cm²", "family": "thinner and thicker dipole layers between amorphous silica and largely crystalline hafnia", "design": {"dopant": "In", "codopant": null, "share": 50, "cations": 12}, "added_cations_1e14_per_cm2": {"In": 10.88}, "method": "Learned potentials made this structure. NEP89 quenched the two films, and PET-MAD relaxed them, and then, with every mass set to 25 u, melted the middle of the stack at 5000 K, held it at 3200 K for 4.5 ps, cooled it to 1400 K in 9 ps and then to 100 K, and relaxed it. r²SCAN at 500 eV (PAW, Γ point, dipole correction) then relaxed it for up to 12 steps, towards 0.12 eV/Å. Atoms tagged 0 stayed where the potentials put them, and those tagged 2 moved as one body. The undoped stacks' and crystalline oxides' values were calculated beforehand in the DFT code, with the same PAW files. A threshold shift is the vacuum step of a blank, which is the same stack with a layer of HfO₂, less this stack's. The blank's layer has as many cations as this one. What HSE06 adds to the blank is taken from a blank with eight. No cell was tested for whether bonds still join the silica to the hafnia.", "check_against_measurements": "At this dose the method failed its check. With La, Al and Y, mean shifts from the blank were 0.37 V off, where predicting no shift gives 0.29, though the three came out in the measured order. From the stack with no layer, which wasn't the check's zero, they were 0.20 V off. The measured values were interpolated or scaled from other doses, and the other elements and quantities are unchecked at this one. No measured shift was compared for In.", "limits": "There is no silicon channel, gate metal or fixed charge, and the layer was put at the interface by hand. The potentials have no explicit long-range electrostatics. PET-MAD's energies favour large dipoles more than r²SCAN's do, so it probably exaggerates differences between layers. The slab's free faces can set its gap. The melt's height is fixed by an assumed volume for each oxide, which the added thickness mostly repeats.", "note": "This is one small glass. Its step scatters from glass to glass by 0.6 to 1.2 V, depending on the layer, so only the mean of many is a prediction. A state's shares are as the DFT code divides it among the atoms, and another division would give other shares.", "zero_of_the_shifts": "The blank only adds HfO₂ to HfO₂, which should shift nothing, yet its vacuum step lies 0.41 ± 0.05 V from that of the stack with no layer, for an unknown cause. So the zero of these shifts is unsure by about that much, and those from the blank were mostly more negative than the measured ones. This layer's mean shift is negative from the blank and positive from the stack with no layer, so the calculation doesn't show which way it moves a threshold.", "threshold_shift_of_all_cells_V": {"mean": -0.212, "standard_error": 0.07, "cells": 126, "mean_from_the_stack_with_no_layer": 0.197}, "r2SCAN": {"vacuum_step_hafnia_less_silica_eV": -0.147, "slab_gap_eV": 1.813, "highest_filled_state_shares": {"O": 0.96, "Si": 0.0, "Hf": 0.01, "In": 0.03}, "lowest_empty_state_shares": {"O": 0.56, "Si": 0.05, "Hf": 0.01, "In": 0.38}, "threshold_shift_V": -1.252, "largest_force_left_eV_per_angstrom": 0.109, "dopants": {"In": {"effective_coordination_number": 4.71, "oxygen_bond_angstrom": 2.121, "share_of_its_oxygens_on_Si": 0.41, "share_of_its_oxygens_on_Hf": 0.59}}, "Si_O_Si_bridges": 40, "oxygens_on_one_Si": 16, "O_O_bonds": 0}, "structure_from_the_learned_potentials": {"cell_angstrom": [10.5, 10.5, 30.0], "elements": "O Si O O O Si Si Si Si O O Si O O Si O O Si O O O Si O O O O O Si Si Si O O O O O Si O Si O Si O O O Si Si O O O Si Si O O Si O Si O O O O O O Si O O Si O O O O O O Si Hf O O Hf O Hf O Hf O O Hf O Hf O O O O O Hf Hf Hf O O Hf O O O Hf O Hf O Hf O O O O Hf Hf Hf Hf O Hf O O O Hf O O O O O Hf O Hf O O O O Hf O O O O Hf O O O O O Hf O O In In O O O O In O O O In In In In O In O O O In In O O O O In O In O O", "tags": "000101101000011110101101111000110100010111000001100111101000011001010111222211211122221111112221221122221111221112222112212122111112211121222211111111111111111111111111111111", "positions_angstrom": [[9.705, 2.914, 5.094], [5.353, 4.503, 6.505], [2.316, 9.972, 5.619], [6.236, 3.775, 10.441], [0.91, 6.389, 7.434], [0.165, 6.948, 10.775], [3.12, 10.443, 16.255], [0.956, 6.766, 5.835], [4.375, 6.088, 13.216], [6.154, 0.969, 7.7], [7.594, 1.298, 5.532], [10.492, 2.656, 8.244], [0.578, 3.699, 7.149], [7.56, 8.999, 9.664], [5.699, 2.249, 10.593], [2.973, 6.225, 14.116], [1.441, 10.062, 10.256], [9.18, 1.547, 5.871], [5.083, 9.918, 9.829], [6.654, 5.392, 6.125], [2.101, 3.222, 11.296], [1.218, 9.582, 11.789], [1.204, 1.643, 8.622], [9.6, 8.367, 17.394], [8.206, 10.134, 11.951], [3.256, 8.777, 16.44], [0.49, 5.434, 11.308], [7.882, 5.614, 7.131], [3.874, 9.891, 6.155], [2.011, 6.292, 8.62], [1.444, 7.285, 9.797], [6.55, 6.376, 9.797], [5.508, 2.968, 5.988], [0.242, 8.196, 11.868], [10.183, 0.298, 5.521], [0.75, 9.684, 6.084], [4.953, 0.424, 5.453], [7.791, 7.421, 9.382], [9.308, 1.839, 7.469], [3.454, 3.301, 12.265], [9.51, 0.248, 9.624], [4.684, 2.269, 11.9], [0.666, 5.363, 5.012], [6.073, 1.426, 6.135], [3.725, 6.947, 6.318], [9.153, 5.271, 6.286], [5.13, 4.514, 8.126], [2.124, 4.841, 9.295], [1.13, 4.192, 10.42], [10.303, 4.247, 5.828], [4.221, 5.457, 5.86], [10.357, 3.474, 9.67], [0.558, 0.151, 9.027], [0.394, 0.146, 12.698], [6.336, 4.824, 9.231], [3.804, 10.355, 7.719], [8.608, 9.987, 15.293], [2.442, 7.147, 5.382], [4.506, 8.368, 6.08], [0.769, 9.697, 7.717], [0.193, 8.203, 5.618], [8.062, 10.417, 10.409], [6.978, 1.214, 10.398], [7.91, 7.113, 7.781], [4.909, 0.551, 8.669], [4.059, 4.789, 12.27], [7.689, 4.542, 8.352], [4.6, 1.938, 9.424], [3.37, 6.848, 7.914], [2.65, 9.2, 12.374], [9.2, 6.987, 10.108], [9.814, 9.52, 16.271], [0.904, 6.508, 24.549], [0.895, 2.506, 22.981], [0.903, 5.031, 23.165], [4.402, 1.254, 24.562], [6.391, 0.817, 17.913], [0.866, 7.434, 20.793], [2.653, 5.358, 24.982], [2.58, 10.306, 19.673], [4.526, 9.106, 19.228], [7.624, 3.73, 19.413], [6.151, 3.918, 23.455], [6.154, 0.106, 24.988], [0.9, 1.251, 24.561], [7.9, 10.285, 23.167], [7.775, 8.888, 19.27], [2.679, 3.696, 21.343], [9.633, 6.344, 21.138], [6.057, 1.188, 21.044], [4.701, 2.387, 17.586], [6.345, 10.316, 19.636], [7.902, 6.507, 24.552], [4.398, 7.755, 22.974], [0.902, 10.286, 23.16], [9.694, 9.84, 19.245], [2.65, 2.548, 24.936], [7.897, 2.508, 22.976], [0.626, 2.792, 15.393], [6.981, 6.843, 15.243], [6.154, 7.797, 24.929], [7.901, 1.256, 24.56], [4.403, 10.282, 23.173], [2.652, 3.916, 23.46], [2.765, 8.968, 21.266], [7.434, 2.022, 15.215], [1.067, 8.833, 19.305], [9.764, 3.796, 17.619], [6.151, 9.169, 23.457], [9.651, 9.172, 23.446], [4.397, 7.582, 20.774], [6.215, 5.207, 18.807], [0.647, 0.805, 19.725], [4.402, 6.502, 24.557], [2.645, 7.8, 24.927], [9.644, 2.552, 24.938], [7.897, 7.757, 22.967], [1.112, 2.363, 20.923], [2.643, 6.448, 20.966], [9.653, 5.362, 24.979], [4.401, 5.031, 23.166], [6.134, 8.877, 21.32], [9.652, 7.803, 24.917], [4.404, 2.489, 20.886], [4.398, 2.504, 22.976], [2.65, 9.168, 23.452], [4.193, 6.456, 18.885], [2.715, 1.137, 21.198], [8.364, 0.784, 19.931], [8.2, 6.201, 18.949], [7.907, 7.454, 20.737], [9.653, 0.108, 24.977], [6.152, 5.356, 24.98], [9.672, 8.914, 21.157], [2.337, 10.488, 14.873], [7.706, 2.444, 20.894], [2.647, 0.106, 24.98], [1.376, 3.324, 19.171], [7.901, 5.035, 23.164], [0.904, 7.757, 22.963], [6.149, 2.548, 24.931], [9.65, 3.92, 23.461], [6.068, 3.649, 21.435], [4.19, 1.234, 19.228], [1.298, 1.464, 14.012], [4.885, 7.955, 17.461], [4.502, 0.791, 16.164], [6.179, 8.697, 15.917], [9.698, 3.293, 21.241], [0.254, 8.871, 15.07], [2.141, 4.368, 15.32], [8.134, 7.501, 13.852], [6.174, 6.4, 17.184], [2.306, 0.494, 17.561], [2.66, 5.021, 19.356], [0.801, 2.207, 17.455], [9.891, 6.235, 17.236], [8.068, 3.483, 16.405], [6.142, 6.402, 20.586], [6.714, 0.257, 15.917], [10.107, 0.294, 17.272], [0.714, 6.036, 19.057], [1.166, 6.059, 16.077], [1.963, 7.748, 15.139], [4.185, 8.791, 11.129], [4.767, 7.3, 12.252], [3.05, 3.338, 16.866], [6.12, 3.727, 17.255], [8.4, 5.536, 15.911], [9.14, 9.157, 13.414], [5.572, 5.856, 14.264], [9.576, 4.712, 19.646], [4.517, 3.809, 19.26], [2.808, 2.959, 13.722]]}, "structure_after_r2SCAN": {"cell_angstrom": [10.5, 10.5, 30.0], "elements": "O Si O O O Si Si Si Si O O Si O O Si O O Si O O O Si O O O O O Si Si Si O O O O O Si O Si O Si O O O Si Si O O O Si Si O O Si O Si O O O O O O Si O O Si O O O O O O Si Hf O O Hf O Hf O Hf O O Hf O Hf O O O O O Hf Hf Hf O O Hf O O O Hf O Hf O Hf O O O O Hf Hf Hf Hf O Hf O O O Hf O O O O O Hf O Hf O O O O Hf O O O O Hf O O O O O Hf O O In In O O O O In O O O In In In In O In O O O In In O O O O In O In O O", "tags": "000101101000011110101101111000110100010111000001100111101000011001010111222211211122221111112221221122221111221112222112212122111112211121222211111111111111111111111111111111", "positions_angstrom": [[9.705, 2.914, 5.094], [5.353, 4.503, 6.505], [2.316, 9.972, 5.619], [6.294, 3.732, 10.423], [0.91, 6.389, 7.434], [0.184, 6.902, 10.775], [3.49, 10.199, 16.24], [0.956, 6.766, 5.835], [4.662, 5.961, 13.258], [6.154, 0.969, 7.7], [7.594, 1.298, 5.532], [10.492, 2.656, 8.244], [0.578, 3.699, 7.149], [7.589, 8.961, 9.71], [5.767, 2.205, 10.609], [3.335, 6.08, 14.233], [1.474, 10.049, 10.236], [9.18, 1.547, 5.871], [5.102, 9.911, 9.814], [6.654, 5.392, 6.125], [2.197, 3.236, 11.288], [1.362, 9.48, 11.745], [1.204, 1.643, 8.622], [9.991, 8.078, 17.381], [8.335, 10.049, 11.985], [3.624, 8.543, 16.452], [0.537, 5.403, 11.314], [7.882, 5.614, 7.131], [3.874, 9.891, 6.155], [2.011, 6.292, 8.62], [1.429, 7.27, 9.775], [6.551, 6.359, 9.796], [5.508, 2.968, 5.988], [0.316, 8.148, 11.844], [10.183, 0.298, 5.521], [0.75, 9.684, 6.084], [4.953, 0.424, 5.453], [7.812, 7.391, 9.394], [9.308, 1.839, 7.469], [3.559, 3.292, 12.251], [9.532, 0.229, 9.621], [4.765, 2.225, 11.909], [0.666, 5.363, 5.012], [6.073, 1.426, 6.135], [3.725, 6.947, 6.318], [9.153, 5.271, 6.286], [5.13, 4.514, 8.126], [2.145, 4.837, 9.278], [1.185, 4.172, 10.425], [10.303, 4.247, 5.828], [4.221, 5.457, 5.86], [10.395, 3.468, 9.677], [0.58, 0.144, 9.036], [0.608, 0.015, 12.744], [6.339, 4.802, 9.236], [3.804, 10.355, 7.719], [8.93, 9.74, 15.351], [2.442, 7.147, 5.382], [4.506, 8.368, 6.08], [0.769, 9.697, 7.717], [0.193, 8.203, 5.618], [8.126, 10.372, 10.458], [7.034, 1.161, 10.453], [7.91, 7.113, 7.781], [4.909, 0.551, 8.669], [4.197, 4.768, 12.223], [7.689, 4.542, 8.352], [4.645, 1.931, 9.442], [3.37, 6.848, 7.914], [2.803, 9.026, 12.226], [9.213, 6.929, 10.112], [10.161, 9.262, 16.29], [1.328, 6.129, 24.573], [1.319, 2.127, 23.005], [1.327, 4.652, 23.189], [4.826, 0.875, 24.585], [6.753, 0.494, 17.954], [1.296, 7.08, 20.811], [3.077, 4.978, 25.005], [3.0, 9.974, 19.698], [4.944, 8.79, 19.246], [8.044, 3.41, 19.454], [6.575, 3.538, 23.479], [6.577, -0.273, 25.012], [1.324, 0.872, 24.585], [8.323, 9.905, 23.191], [8.22, 8.52, 19.298], [3.091, 3.337, 21.351], [10.051, 5.986, 21.151], [6.456, 0.84, 21.022], [5.076, 2.119, 17.614], [6.805, 9.949, 19.662], [8.326, 6.128, 24.576], [4.822, 7.376, 22.998], [1.326, 9.907, 23.184], [10.117, 9.495, 19.276], [3.074, 2.169, 24.96], [8.321, 2.128, 23.0], [0.979, 2.493, 15.5], [7.326, 6.551, 15.212], [6.578, 7.418, 24.953], [8.325, 0.876, 24.584], [4.826, 9.903, 23.196], [3.076, 3.536, 23.484], [3.193, 8.614, 21.27], [7.73, 1.746, 15.191], [1.483, 8.499, 19.328], [10.12, 3.514, 17.61], [6.575, 8.79, 23.481], [10.075, 8.793, 23.47], [4.815, 7.236, 20.795], [6.646, 4.898, 18.799], [1.055, 0.474, 19.743], [4.826, 6.123, 24.58], [3.069, 7.421, 24.95], [10.068, 2.172, 24.961], [8.321, 7.378, 22.99], [1.53, 2.01, 20.964], [3.076, 6.091, 20.97], [10.077, 4.983, 25.003], [4.825, 4.652, 23.19], [6.561, 8.522, 21.333], [10.076, 7.423, 24.94], [4.817, 2.147, 20.911], [4.822, 2.124, 23.0], [3.074, 8.789, 23.476], [4.609, 6.135, 18.872], [3.123, 0.771, 21.235], [8.773, 0.435, 19.953], [8.634, 5.861, 18.937], [8.335, 7.102, 20.784], [10.077, -0.272, 25.001], [6.576, 4.976, 25.004], [10.097, 8.553, 21.176], [2.773, 10.269, 14.814], [8.112, 2.102, 20.918], [3.071, -0.274, 25.004], [1.718, 3.013, 19.214], [8.325, 4.655, 23.188], [1.328, 7.377, 22.987], [6.572, 2.169, 24.954], [10.074, 3.54, 23.484], [6.481, 3.286, 21.456], [4.505, 0.965, 19.214], [1.63, 1.232, 14.067], [5.253, 7.652, 17.457], [4.872, 0.545, 16.17], [6.514, 8.405, 15.89], [10.113, 2.929, 21.271], [0.609, 8.708, 15.057], [2.428, 4.126, 15.437], [8.441, 7.318, 13.831], [6.597, 6.124, 17.177], [2.65, 0.231, 17.531], [3.07, 4.678, 19.341], [1.126, 1.877, 17.533], [10.183, 5.934, 17.287], [8.446, 3.188, 16.362], [6.565, 6.062, 20.584], [7.03, -0.016, 15.946], [10.444, 0.013, 17.317], [1.124, 5.72, 19.075], [1.431, 5.811, 16.094], [2.252, 7.514, 15.243], [4.48, 8.666, 11.178], [5.074, 7.248, 12.379], [3.457, 3.144, 16.924], [6.534, 3.425, 17.273], [8.766, 5.248, 15.841], [9.348, 9.044, 13.418], [5.913, 5.59, 14.193], [10.02, 4.347, 19.669], [4.958, 3.507, 19.297], [2.957, 2.894, 13.703]]}, "run_times": ["melt and quench of 2 cells with the learned potential PET-MAD, 64 runs (174 atoms): 3,226 to 5,689 s each on 4 vCPUs (AMD EPYC, Intel Xeon).", "r²SCAN relaxation, 127 runs (174 atoms): 132 to 1,174 s each on 16 vCPUs (AMD EPYC, Intel Xeon).", "HSE06 single point, 4 runs (174 atoms): 539 to 1,012 s each on 16 vCPUs (AMD EPYC, Intel Xeon)."]}